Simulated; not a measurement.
{"formula": "Rh2CuZn3", "space_group": "P4/mmm", "property": "optical response and colour of a metal", "method": {"name": "r²SCAN", "program": "dft", "known_error": "In our tests on 21 metals, its reflectance near 633 nm missed the measured one by 4 percentage points in the median, but by 19 to 28 in copper, TiN and AuAl₂, and in an earlier test by 38 in VN."}, "notes": ["The spectrum is that of independent particles, without local fields or spin–orbit coupling. The free electrons' damping isn't calculated, but taken as 0.1 eV. The transitions between bands are smeared by 0.1 eV, and their lifetimes, which would smooth peaks and dips, are left out.", "A reflectance is a flat surface's at normal incidence, and the colour is that of its mirror reflection in daylight. They and ε are means over polarisations. The film is free-standing and has that mean ε, and the sunlight is AM1.5G. The sphere is far smaller than the wavelength, and a value for a range is a mean over photon energy.", "The lowest plasmon is taken as the first energy at which ε₁ rises through zero with an ε₂ under 2, or under 5 if that zero is sharp. The strongest peak of energy loss can lie far higher. Over 8 eV ε₁ often grazes zero, so the plasmon can be many eV wide, and another zero could have counted. Its energy hasn't been tested against measurement."], "structure": {"cell": {"a": 3.017, "c": 8.6}, "sites": [["Rh", "2g", 0, 0, 0.3257], ["Cu", "1a", 0, 0, 0], ["Zn", "1d", 0.5, 0.5, 0.5], ["Zn", "2h", 0.5, 0.5, 0.1637]], "relaxed_in": "r²SCAN", "starting_structure": "a calculated one from the Alexandria database"}, "values": {"unscreened_plasma_energy_of_free_electrons_eV": 5.62, "least_unscreened_plasma_energy_over_polarisations_eV": 4.97, "polarisation_of_plasmon_and_onset": "across c", "lowest_plasmon_eV": 12.99, "interband_onset_eV": null, "reflectance_percent": {"450 nm": 56, "550 nm": 59, "633 nm": 59, "650 nm": 59}, "permittivity_at_633_nm": {"ε1": -4.9, "ε2": 21}, "interband_ε2": {"0.5 eV": 31, "0.75 eV": 27, "1 eV": 27, "1.25 eV": 24, "1.5 eV": 21, "2 eV": 20, "3 eV": 9.9, "5 eV": 6.8}, "plasmonic_quality_−ε1/ε2_at_633_nm": 0.23, "colour_CIELAB": {"L*": 81, "a*": -1, "b*": 3, "C*": 3}, "sunlight_absorbed_by_an_opaque_piece_percent": 38, "daylight_through_a_10_nm_film_percent": 24, "width_of_hyperbolic_range_eV": 0.0, "absorption_of_a_small_sphere_in_water_um2_per_um3": {"400 to 700 nm": 18, "700 to 1350 nm": 5.7}, "mean_interband_ε2_from_800_to_2500_nm": 25}, "ground_state": {"method": "r²SCAN", "program": "dft", "energy_above_hull_meV_per_atom": 35, "magnetic_order": "none"}, "notes_on_the_results": {"notes": ["The free electrons' plasma energy is 5.62 eV (5.9 across c and 5.0 along c). The plasmon is given for light polarised across c, where the crystal conducts best. That polarisation's ε₁ first rises through zero at 4.72 eV, but with an ε₂ of 5.6 that is too damped to count as a plasmon. The lowest zero that is sharp, or has little loss, is the plasmon at 12.99 eV.", "For light polarised across c, the ε₂ of the transitions between bands is already over 1 at 0.3 eV, the lowest energy that is looked at, so no onset is given. A clear window, in which it stays under 1 just above the plasmon, is looked for only where the plasmon lies under 5 eV.", "At 633 nm, by axis, ε is −7.4 + 23i across c and −0.04 + 18i along c. Depending on the polarisation, it reflects 63% across c and 52% along c, a contrast of 10 points by the unrounded values.", "The absorption of a small sphere of it in water has no strong, clear peak between 0.5 and 5 eV, but rises to 56 μm² per μm³ by 5 eV. The sphere's plasmon needs ε₁ near −3.5 and a small ε₂.", "From 5.04 eV to 6.71 eV, ε₁ is negative for one polarisation and positive for another, and that is the widest of several such stretches. But to count as hyperbolic it has to be larger in size than ε₂ in both, and no such range is 0.05 eV wide. Within that stretch it comes nearest at 5.25 eV, where ε is 1.2 + 5.7i across c and −1.6 + 7.2i along c.", "The remaining notes are on the crystal's structure and ground state.", "The crystal lies 35 meV per atom above another structure of this formula, one from Alexandria in space group Cmmm."]}, "run_times": {"this_property": ["r²SCAN single point with independent-particle optics (6 atoms, 726 k-points, 363-point k-mesh for the optics, 82 bands, k·p interpolation between the k-points): 62 s on 4 vCPUs (Intel Xeon)."]}}